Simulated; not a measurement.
{"film": "organosilicate glass (SiCOH) with two methyl groups to three Si", "guest": "Zr", "charge": "+1", "method": "Plane-wave PAW DFT in our DFT code, at Γ, in fixed periodic cells with one added atom of the guest. Many starts were proposed by a learned potential, and r²SCAN found every structure here, with a cutoff of 330 eV, coarse grids and a held total spin. Energies are single points at those structures, with a free spin and the program's search for lower electronic states, in r²SCAN, r²SCAN+rVV10 and PBEsol at 570 eV, and in HSE06 and DD-PBE0 at 510 eV. (The cutoffs are smooth, and the program's warnings quote their upper ends, 10% higher.) Another method may prefer another site, spin or path than r²SCAN's. DD-PBE0 is PBE0 with 1/ε∞ of exact exchange, here 0.48. A full shell with a wide gap was tested for a magnetic state only in r²SCAN. There is no spin–orbit coupling, and no thermal or zero-point term. A cell's highest filled and lowest empty Kohn–Sham levels are given where they lie at the guest, shifted for its images, which can put them outside the gap.", "cells": "The film is modelled by 5 periodic cells, with no surface, which were chosen from 12 for a low energy and a wide gap. Each was built from chosen groups, with no dangling bond, by Wooten, Winer and Weaire's bond switching on our own rough springs, at a chosen 1.45 g/cm³, so its chemistry is assumed, and a deposited film has more defects. The learned potential PET-MAD-S 1.6 then relaxed each, with or without a brief anneal, and kept whichever of 50 or more local disturbances lowered it, and r²SCAN+rVV10 relaxed it to zero stress. This record uses 4 of them.", "check_against_measurements": "This film and charge haven't been checked. In the method's main check, which it missed, singly charged ions' barriers in SiO₂ and As₂Se₃ were about a quarter too low. Six looser comparisons were from 56% too low to 31% too high, and four disputed or doubtful measurements were missed by factors of 2 to 9.", "known_errors": "Cells' barriers scatter by a median 21% of their mean. A missed chain leaves a barrier too high, and a missed site too low. Searched twice as hard from another seed, 11 barriers under 2.8 eV moved by a mean of 7% (37% at worst). Higher ones are usually too high: 11 moved by a mean of 12% (39% at worst), mostly downwards. The RPA, at r²SCAN's structures, differed from 113 full shells' barriers by a mean of 4%, and VASP's r²SCAN from 14 barriers by 1%. In cells four times as large, 9 barriers at charge +1 moved by a mean of 1.4%, and 3 other saddles weren't found again. Real films have rarer and deeper traps, and other defects, than a few small cells do.", "film_alone": {"atoms_in_a_cell": {"Si": 27, "C": 18, "O": 45, "H": 54}, "density_g_per_cm3": 1.6, "r²SCAN_permittivity_at_Γ_as_a_median_of_three_cells": {"static": 3.08, "optical": 2.09}, "gap_at_Γ_eV": {"r²SCAN": 6.3, "r²SCAN+rVV10": 6.16, "PBEsol": 5.66, "HSE06": 7.13, "DD-PBE0": 9.95}}, "definitions": "A cell's barrier is the highest top on the lowest chain of hops found that takes the guest from its lowest site to a site at least 10 Å away, and counts from the lowest site. The search, in r²SCAN, pulled the guest from the low sites in many directions, ran elastic bands between some of them, converged the saddles that mattered, and relaxed to both sides of each. The other methods were run only at the first site and r²SCAN's one or two highest tops, so they can miss their own highest. It's that atom's own barrier, with no field and no other defect. The charge is the whole cell's, and the barrier has no correction for its images. The film's strain energy is that of its atoms as they stand, with the guest taken away, over the untouched film. Its lasting change compares the last site with the first, each emptied and relaxed. Two of the film's atoms count as bonded up to 0.33 Å over their covalent radii's sum, unless both are Si, Ge, B or P and they share two or more N, O or C neighbours. A bond is listed as broken or made only if their distance also changes by over 0.5 Å, and a metal's contacts with metals, Si or Ge aren't listed.", "mean_barrier_eV": {"r²SCAN": 3.44, "r²SCAN+rVV10": 3.46, "PBEsol": 3.41, "HSE06": 3.47, "DD-PBE0": 3.68}, "methods_spread_percent_of_r²SCAN's": 8, "methods_agree_on_the_cells'_order": false, "rates": {"about": "log₁₀ of the rate a second of such a move, from each method's mean barrier, with an assumed prefactor of 10¹³ a second, no field, and the film and the charge unchanged. An error of 0.2 eV is 1.5 powers of ten at 400 °C.", "100 °C": {"r²SCAN": -33.5, "r²SCAN+rVV10": -33.7, "PBEsol": -33.1, "HSE06": -33.9, "DD-PBE0": -36.7, "r²SCAN's_slowest_and_fastest_cells": [-49.2, -22.9]}, "400 °C": {"r²SCAN": -12.8, "r²SCAN+rVV10": -12.9, "PBEsol": -12.5, "HSE06": -13.0, "DD-PBE0": -14.6, "r²SCAN's_slowest_and_fastest_cells": [-21.5, -6.9]}}, "by_cell": {"cell 1": {"search": "6 paths that a learned potential proposed, 332 pulls (32 of them drawing together atoms of the film that had lost a bond) and 8 bands met 278 sites and 35 converged saddles, in 20,933 force calls, of which the last 7,455 gained little or nothing.", "barrier_eV": {"r²SCAN": 2.91, "r²SCAN+rVV10": 2.92, "PBEsol": 2.6, "HSE06": 2.86, "DD-PBE0": 3.11, "r²SCAN in VASP 6.6.1": 2.94}, "r²SCAN": {"lowest_site": {"film's_bonds_changed": {"broken": {"Si–O": 1, "C–H": 1}, "made": {"Si–H": 1}}, "neighbours_Å": "O 1.93, C 2.27, O 2.32, O 2.46, O 2.53, O 2.89", "guest's_Bader_charge_e": 2.09, "cell's_moment_μB": 1.0, "guest's_Hirshfeld_moment_μB": 0.79, "highest_filled_level": {"over_the_film's_valence_edge_eV": 2.8, "share_on_the_guest": 0.7}, "lowest_empty_level": {"over_the_film's_valence_edge_eV": 4.43, "share_on_the_guest": 0.67}, "film's_strain_energy_eV": 8.26, "atoms_within_3.6_Å_of_the_guest_xyz": "O 0.09 -1.35 -1.38; C 1.85 1.26 0.38; O 0.24 -1.71 1.56; O -2.05 -0.88 1.05; O -0.09 1.54 -2.01; H 2.53 0.97 -0.43; H 2.29 0.87 1.31; O -0.42 1.29 2.56; H -2.10 0.00 -2.12; Si -1.30 -1.79 2.21; O -1.83 2.60 0.89; Si -1.51 1.16 -2.77; O 2.57 -2.36 0.47; Si 1.36 -2.96 1.35; Si 0.35 -2.36 -2.63; Si 1.72 3.08 0.45"}, "highest_top": {"distance_from_the_lowest_site_Å": 3.6, "film's_bonds_changed_since_then": {"broken": {"Si–H": 1}, "made": {"Si–O": 1, "C–H": 1}}, "neighbours_Å": "O 2.31, O 2.33, O 2.34, H 2.46, H 2.55, O 2.63, Si 2.72", "guest's_Bader_charge_e": 1.44, "cell's_moment_μB": 1.0, "guest's_Hirshfeld_moment_μB": 0.82, "highest_filled_level": {"over_the_film's_valence_edge_eV": 2.29, "share_on_the_guest": 0.44}, "lowest_empty_level": {"over_the_film's_valence_edge_eV": 3.63, "share_on_the_guest": 0.68}, "film's_strain_energy_eV": 3.19, "atoms_within_3.6_Å_of_the_guest_xyz": "O 0.63 2.22 -0.08; O 0.39 -0.63 -2.21; O -0.68 -2.16 -0.58; H 0.91 0.73 2.16; H -0.90 0.48 2.34; O -1.92 1.76 0.35; Si -2.70 0.32 0.16; C 0.02 0.89 2.79; Si 0.30 -2.29 -1.91; Si -0.84 2.95 0.36; O -2.96 -1.36 0.51; H 2.53 -0.79 2.00; O 3.25 -0.78 -0.65; O -3.12 0.36 -1.44; Si -2.31 -2.63 -0.22; O 1.77 -2.72 -1.41; O 3.17 1.65 0.23"}, "hops": [{"top_eV": 2.43, "top_is": "the highest point of a pull or a band, as no saddle converged", "neighbours_at_the_top_Å": "O 2.04, O 2.26, O 2.43, O 2.44, C 2.45, O 2.50, O 2.65", "next_site_eV": 0.74, "neighbours_there_Å": "O 1.95, C 2.30, O 2.43, O 2.49, O 2.54, O 2.89", "guest_moves_Å": 3.7, "film's_largest_move_Å": 2.6, "lesser_sites_passed": 3}, {"top_eV": 2.03, "neighbours_at_the_top_Å": "O 2.27, C 2.27, O 2.29, O 2.30, O 2.36, O 2.65", "next_site_eV": 0.76, "neighbours_there_Å": "O 1.93, C 2.29, O 2.34, O 2.38, O 2.51, O 2.60", "guest_moves_Å": 0.3, "film's_largest_move_Å": 2.5, "lesser_sites_passed": 1}, {"top_eV": 2.91, "top_is": "the highest point of a pull or a band, as no saddle converged", "neighbours_at_the_top_Å": "O 2.31, O 2.33, O 2.34, H 2.46, H 2.55, O 2.63, Si 2.72", "next_site_eV": 1.91, "neighbours_there_Å": "O 2.27, O 2.34, O 2.36, O 2.53, O 2.67", "guest_moves_Å": 0.8, "film's_largest_move_Å": 3.4, "lesser_sites_passed": 6}, {"top_eV": 2.57, "neighbours_at_the_top_Å": "H 2.11, O 2.35, O 2.47, O 2.47, O 2.49, O 2.84", "next_site_eV": 1.27, "neighbours_there_Å": "H 1.82, H 2.23, C 2.33, O 2.33, O 2.37, O 2.41, O 2.53, O 2.58", "guest_moves_Å": 2.1, "film's_largest_move_Å": 1.8, "lesser_sites_passed": 6}, {"top_eV": 2.6, "neighbours_at_the_top_Å": "H 1.84, C 2.16, H 2.18, H 2.37", "next_site_eV": 1.13, "neighbours_there_Å": "H 1.84, C 2.23, O 2.33, H 2.46, O 2.47, O 2.51, H 2.63", "guest_moves_Å": 4.5, "film's_largest_move_Å": 3.7, "lesser_sites_passed": 5}, {"top_eV": 2.34, "top_is": "the highest point of a pull or a band, as no saddle converged", "neighbours_at_the_top_Å": "H 1.79, H 2.20, O 2.31, O 2.38, C 2.43, O 2.45, H 2.53, H 2.63", "next_site_eV": 1.57, "neighbours_there_Å": "H 2.08, H 2.09, C 2.24, O 2.32, O 2.38, C 2.39, O 2.47, O 2.59", "guest_moves_Å": 3.2, "film's_largest_move_Å": 4.9, "lesser_sites_passed": 1}], "film's_bonds_changed_at_the_end": {"broken": {"Si–H": 1, "C–H": 2}, "made": {"Si–O": 1, "C–H": 1, "H–H": 1}}, "lasting_change_in_the_film_eV": -1.34}}, "cell 2": {"search": "5 paths that a learned potential proposed, 383 pulls (66 of them drawing together atoms of the film that had lost a bond) and 7 bands met 288 sites and 22 converged saddles, in 21,800 force calls, of which the last 7,530 gained little or nothing.", "barrier_eV": {"r²SCAN+rVV10": 4.66, "PBEsol": 4.47, "HSE06": 4.65, "DD-PBE0": 5.09}, "r²SCAN": {"lowest_site": {"film's_bonds_changed": {"broken": {"Si–O": 2, "C–H": 1}, "made": {"Si–C": 1, "Si–H": 1}}, "neighbours_Å": "O 1.98, O 1.98, O 2.41, O 2.42, O 2.47, O 2.55, O 2.55", "guest's_Bader_charge_e": 2.19, "cell's_moment_μB": 1.0, "guest's_Hirshfeld_moment_μB": 0.75, "highest_filled_level": {"over_the_film's_valence_edge_eV": 3.18, "share_on_the_guest": 0.67}, "lowest_empty_level": {"over_the_film's_valence_edge_eV": 5.11, "share_on_the_guest": 0.56}, "film's_strain_energy_eV": 10.18, "atoms_within_3.6_Å_of_the_guest_xyz": "O 0.89 -1.67 -0.57; O -1.06 -0.50 1.60; O 1.72 -0.23 1.66; O 1.30 1.23 -1.63; O -2.13 1.11 -0.59; O -0.59 2.26 1.03; O -0.57 -0.09 -2.49; Si -2.22 2.12 0.73; Si 0.79 0.58 -3.06; Si 0.52 -2.96 -1.47; Si 2.59 1.16 1.79; Si -2.35 -0.15 2.49; O 3.05 1.58 0.30; Si -1.58 -1.36 -2.90; O -0.94 -2.67 -2.19; H 1.29 -2.74 1.92"}, "highest_top": {"distance_from_the_lowest_site_Å": 6.1, "film's_bonds_changed_since_then": {"broken": {"Si–O": 1, "Si–H": 1}, "made": {"Si–H": 1, "Si–O": 1}}, "neighbours_Å": "O 1.72, H 2.29, H 2.33, H 2.40, H 2.41", "guest's_Bader_charge_e": 1.82, "cell's_moment_μB": 1.0, "guest's_Hirshfeld_moment_μB": 0.84, "highest_filled_level": {"over_the_film's_valence_edge_eV": 1.63, "share_on_the_guest": 0.68}, "lowest_empty_level": {"over_the_film's_valence_edge_eV": 3.08, "share_on_the_guest": 0.66}, "film's_strain_energy_eV": 9.08, "atoms_within_3.6_Å_of_the_guest_xyz": "O 1.22 -0.30 -1.18; H 0.27 -1.92 1.22; H -1.48 1.72 -0.53; H -0.91 0.82 -2.06; H 1.02 -0.50 2.13; C 1.19 -1.46 1.62; H 1.98 -1.40 0.87; C -1.14 1.79 -1.59; O -2.99 -0.78 0.92; H 0.31 1.46 2.90; O 1.64 2.39 -1.84; H 1.59 -2.24 -2.08; H -2.58 -0.66 -2.23"}, "hops": [{"top_eV": 3.58, "top_is": "the highest point of a pull or a band, as no saddle converged", "neighbours_at_the_top_Å": "O 2.01, O 2.03, O 2.18, O 2.49, H 2.58, O 2.59, O 2.73, O 2.80", "next_site_eV": 0.57, "neighbours_there_Å": "O 1.99, O 2.03, O 2.37, O 2.47, O 2.54, O 2.57, O 2.59", "guest_moves_Å": 0.4, "film's_largest_move_Å": 3.2, "lesser_sites_passed": 1}, {"top_eV": 2.52, "neighbours_at_the_top_Å": "O 1.92, O 1.97, O 2.37, O 2.38, O 2.60, O 2.71, Si 2.87", "next_site_eV": 0.92, "neighbours_there_Å": "O 1.92, O 1.96, H 2.21, O 2.39, O 2.39", "guest_moves_Å": 0.7, "film's_largest_move_Å": 3.0, "lesser_sites_passed": 1}, {"top_eV": 4.4, "top_is": "the highest point of a pull or a band, as no saddle converged", "neighbours_at_the_top_Å": "H 1.89, O 1.99, O 2.15, O 2.32, O 2.35, O 2.44, O 2.50", "next_site_eV": 0.95, "neighbours_there_Å": "O 1.97, O 1.98, H 2.22, O 2.39, O 2.46, O 2.68, O 2.71", "guest_moves_Å": 1.0, "film's_largest_move_Å": 2.5, "lesser_sites_passed": 2}, {"top_eV": 3.78, "top_is": "the highest point of a pull or a band, as no saddle converged", "neighbours_at_the_top_Å": "O 1.92, O 1.94, H 1.97, O 2.61, O 2.70", "next_site_eV": 1.48, "neighbours_there_Å": "O 1.91, O 2.00, O 2.31, O 2.32, H 2.33", "guest_moves_Å": 1.5, "film's_largest_move_Å": 2.9}, {"top_eV": 3.5, "top_is": "the highest point of a pull or a band, as no saddle converged", "neighbours_at_the_top_Å": "O 1.92, O 1.96, O 2.02", "next_site_eV": 2.28, "neighbours_there_Å": "O 1.88, O 1.89, H 2.53, H 2.56, H 2.65", "guest_moves_Å": 3.5, "film's_largest_move_Å": 2.9, "lesser_sites_passed": 2}, {"neighbours_at_the_top_Å": "O 1.72, H 2.29, H 2.33, H 2.40, H 2.41", "next_site_eV": 3.86, "neighbours_there_Å": "O 1.73, O 2.27, H 2.38, O 2.40", "guest_moves_Å": 6.5, "film's_largest_move_Å": 7.8, "lesser_sites_passed": 4}], "film's_bonds_changed_at_the_end": {"broken": {"Si–O": 1, "Si–H": 1}, "made": {"Si–H": 1, "Si–O": 1}}, "lasting_change_in_the_film_eV": 2.84}}, "cell 3": {"search": "4 paths that a learned potential proposed, 313 pulls (53 of them drawing together atoms of the film that had lost a bond) and 7 bands met 246 sites and 19 converged saddles, in 17,360 force calls, of which the last 7,693 gained little or nothing.", "barrier_eV": {"r²SCAN": 3.57, "r²SCAN+rVV10": 3.56, "PBEsol": 3.29, "HSE06": 3.56, "DD-PBE0": 3.62}, "r²SCAN": {"lowest_site": {"film's_bonds_changed": {"broken": {"Si–O": 2, "C–H": 1}, "made": {"Si–C": 1, "Si–H": 1}}, "neighbours_Å": "O 1.94, O 1.96, O 2.28, O 2.36, O 2.67, O 2.87", "guest's_Bader_charge_e": 2.16, "cell's_moment_μB": 1.0, "guest's_Hirshfeld_moment_μB": 0.76, "highest_filled_level": {"over_the_film's_valence_edge_eV": 2.97, "share_on_the_guest": 0.66}, "lowest_empty_level": {"over_the_film's_valence_edge_eV": 4.72, "share_on_the_guest": 0.61}, "film's_strain_energy_eV": 10.04, "atoms_within_3.6_Å_of_the_guest_xyz": "O 1.17 -1.34 -0.77; O -1.95 -0.07 -0.23; O -0.12 1.29 -1.88; O 0.98 2.14 0.17; O -0.79 1.70 1.89; O -0.47 -1.64 2.31; Si 0.72 2.66 -1.39; Si 0.66 2.49 1.78; H -1.10 -1.65 -2.65; Si -3.37 0.60 -0.61; Si -0.49 0.60 -3.43; Si 2.27 -2.14 -1.66; H 2.33 0.87 2.58"}, "highest_top": {"distance_from_the_lowest_site_Å": 3.7, "film's_bonds_changed_since_then": {"broken": {"Si–C": 1, "Si–H": 1}, "made": {"Si–O": 2}}, "neighbours_Å": "H 1.84, O 2.13, O 2.21, C 2.25, O 2.34", "guest's_Bader_charge_e": 1.91, "cell's_moment_μB": 1.0, "guest's_Hirshfeld_moment_μB": 0.67, "highest_filled_level": {"over_the_film's_valence_edge_eV": 2.61, "share_on_the_guest": 0.57}, "lowest_empty_level": {"over_the_film's_valence_edge_eV": 4.36, "share_on_the_guest": 0.59}, "film's_strain_energy_eV": 7.87, "atoms_within_3.6_Å_of_the_guest_xyz": "H 0.48 1.23 -1.29; O 0.53 0.73 1.93; O 1.33 -1.49 0.95; C -2.05 -0.54 -0.76; O 1.51 -0.92 -1.53; H -1.77 -0.07 -1.75; Si 1.81 -0.31 2.02; H -2.08 -1.63 -0.94; Si 1.90 -2.12 -0.49; Si -0.10 2.32 1.73; H -1.04 2.79 -0.54; C -0.32 3.25 0.15; O 3.06 0.37 1.29; H 0.62 3.38 -0.37; O -1.59 2.08 2.34"}, "hops": [{"top_eV": 0.97, "neighbours_at_the_top_Å": "O 1.93, O 2.07, O 2.20, O 2.29, O 2.51", "next_site_eV": 0.27, "neighbours_there_Å": "O 1.93, O 2.05, O 2.21, O 2.33, O 2.75", "guest_moves_Å": 0.4, "film's_largest_move_Å": 3.0, "lesser_sites_passed": 1}, {"top_eV": 2.32, "top_is": "the highest point of a pull or a band, as no saddle converged", "neighbours_at_the_top_Å": "O 1.90, H 2.12, O 2.24, O 2.36, H 2.41", "next_site_eV": 0.47, "neighbours_there_Å": "O 1.94, C 2.30, O 2.33, O 2.45, O 2.46", "guest_moves_Å": 3.0, "film's_largest_move_Å": 2.8}, {"top_eV": 3.57, "top_is": "the highest point of a pull or a band, as no saddle converged", "neighbours_at_the_top_Å": "H 1.84, O 2.13, O 2.21, C 2.25, O 2.34", "next_site_eV": 0.88, "neighbours_there_Å": "H 1.83, C 2.22, O 2.33, O 2.46, O 2.46, O 2.69", "guest_moves_Å": 3.7, "film's_largest_move_Å": 5.7, "lesser_sites_passed": 1}, {"top_eV": 1.52, "neighbours_at_the_top_Å": "H 2.03, O 2.09, C 2.21, O 2.35, O 2.55, O 2.66", "next_site_eV": 0.19, "neighbours_there_Å": "O 1.94, C 2.19, O 2.34, O 2.39, O 2.45", "guest_moves_Å": 0.3, "film's_largest_move_Å": 3.2, "lesser_sites_passed": 1}, {"top_eV": 1.22, "top_is": "the highest point of a pull or a band, as no saddle converged", "neighbours_at_the_top_Å": "O 1.92, C 2.15, H 2.19, O 2.44, O 2.55, O 2.62", "next_site_eV": 0.28, "neighbours_there_Å": "O 1.93, C 2.23, O 2.33, O 2.38, O 2.45", "guest_moves_Å": 1.9, "film's_largest_move_Å": 2.1, "lesser_sites_passed": 1}, {"top_eV": 3.02, "top_is": "the highest point of a pull or a band, as no saddle converged", "neighbours_at_the_top_Å": "H 2.21, O 2.29, O 2.33, H 2.42, O 2.46", "next_site_eV": 2.37, "neighbours_there_Å": "O 2.36, O 2.43, O 2.54, O 2.55, O 2.68", "guest_moves_Å": 4.6, "film's_largest_move_Å": 3.2, "lesser_sites_passed": 6}], "film's_bonds_changed_at_the_end": {"broken": {"Si–C": 1, "Si–H": 1}, "made": {"Si–O": 2, "C–H": 1}}, "lasting_change_in_the_film_eV": -2.06}}, "cell 4": {"search": "690 pulls (60 of them drawing together atoms of the film that had lost a bond) and 19 bands met 447 sites and 28 converged saddles, in 37,692 force calls, of which the last 15,310 gained little or nothing.", "barrier_eV": {"r²SCAN": 2.66, "r²SCAN+rVV10": 2.68, "PBEsol": 3.28, "HSE06": 2.8, "DD-PBE0": 2.91}, "r²SCAN": {"lowest_site": {"film's_bonds_changed": {"broken": {"Si–O": 1}}, "neighbours_Å": "O 1.92, O 2.19, O 2.29, O 2.32, O 2.33, O 2.33", "guest's_Bader_charge_e": 2.19, "cell's_moment_μB": 1.0, "guest's_Hirshfeld_moment_μB": 0.77, "highest_filled_level": {"over_the_film's_valence_edge_eV": 2.47, "share_on_the_guest": 0.67}, "lowest_empty_level": {"over_the_film's_valence_edge_eV": 4.36, "share_on_the_guest": 0.63}, "film's_strain_energy_eV": 9.27, "atoms_within_3.6_Å_of_the_guest_xyz": "O -0.70 1.78 -0.17; O 0.60 -1.70 1.25; O -1.58 -0.54 1.57; O -0.03 -1.21 -1.98; O 1.80 0.35 -1.44; O 0.49 0.60 2.20; Si -0.25 -0.89 2.71; Si 1.52 -0.90 -2.50; H 2.59 -0.61 1.53; O -2.41 -0.24 -2.05; Si -0.95 3.17 0.64; Si -1.56 -1.47 -2.67; Si -2.89 -1.51 1.34; Si 0.91 2.12 2.68; Si 2.67 1.80 -1.56"}, "highest_top": {"distance_from_the_lowest_site_Å": 8.6, "film's_bonds_changed_since_then": {"made": {"Si–O": 1}}, "neighbours_Å": "O 2.32, O 2.34", "guest's_Bader_charge_e": 0.99, "cell's_moment_μB": 3.0, "guest's_Hirshfeld_moment_μB": 2.44, "highest_filled_level": {"over_the_film's_valence_edge_eV": 2.74, "share_on_the_guest": 0.8}, "lowest_empty_level": {"over_the_film's_valence_edge_eV": 3.85, "share_on_the_guest": 0.75}, "film's_strain_energy_eV": 0.82, "atoms_within_3.6_Å_of_the_guest_xyz": "O -1.52 -0.22 -1.75; O 0.75 0.68 -2.10; H -2.40 -0.34 1.25; H -0.11 2.82 -0.90; Si -0.50 0.02 -3.01; Si -2.60 -1.33 -1.10; H 3.16 -0.20 -0.31; O -0.88 -2.81 1.34; C -3.14 -0.76 0.57; O -1.78 -2.71 -1.11; Si 2.41 0.63 -2.49; O -1.42 1.29 3.02; C 3.39 0.66 -0.95"}, "hops": [{"top_eV": 2.6, "neighbours_at_the_top_Å": "O 1.97, O 2.12, H 2.17, O 2.25, O 2.35, O 2.86", "next_site_eV": 1.49, "neighbours_there_Å": "O 1.91, O 2.10, O 2.18, O 2.27, H 2.29", "guest_moves_Å": 3.6, "film's_largest_move_Å": 2.5, "lesser_sites_passed": 7}, {"top_eV": 2.46, "top_is": "the highest point of a pull or a band, as no saddle converged", "neighbours_at_the_top_Å": "O 1.93, O 1.98, O 2.27, H 2.36", "next_site_eV": 0.63, "neighbours_there_Å": "O 1.96, O 1.96, O 2.32, O 2.37, Si 2.61", "guest_moves_Å": 0.2, "film's_largest_move_Å": 2.2}, {"top_eV": 2.63, "top_is": "the highest point of a pull or a band, as no saddle converged", "neighbours_at_the_top_Å": "O 2.26, O 2.28, O 2.36, O 2.41, O 2.48, Si 3.08", "next_site_eV": 1.22, "neighbours_there_Å": "O 1.92, O 2.24, O 2.31, H 2.50, O 2.52, Si 2.69", "guest_moves_Å": 2.3, "film's_largest_move_Å": 5.3, "lesser_sites_passed": 3}, {"top_eV": 1.95, "top_is": "the highest point of a pull or a band, as no saddle converged", "neighbours_at_the_top_Å": "O 1.89, O 2.21, H 2.39, Si 2.65, O 2.83, O 2.85", "next_site_eV": 1.03, "neighbours_there_Å": "O 1.93, O 2.21, O 2.33, H 2.46, O 2.53, Si 2.58", "guest_moves_Å": 1.4, "film's_largest_move_Å": 3.0}, {"top_eV": 1.89, "neighbours_at_the_top_Å": "O 1.95, O 2.27, Si 2.60, O 2.82", "next_site_eV": 0.79, "neighbours_there_Å": "O 1.95, O 2.31, O 2.40, O 2.42, Si 2.59", "guest_moves_Å": 1.4, "film's_largest_move_Å": 2.7}, {"top_eV": 2.66, "neighbours_at_the_top_Å": "O 2.32, O 2.34", "next_site_eV": 2.34, "neighbours_there_Å": "H 2.18, H 2.19, O 2.25, O 2.33", "guest_moves_Å": 4.3, "film's_largest_move_Å": 4.0, "lesser_sites_passed": 8}], "film's_bonds_changed_at_the_end": {"made": {"Si–O": 1}}, "lasting_change_in_the_film_eV": 0.0}}}, "doubts": ["Some of these results are doubtful; see the notes after them."], "notes_on_the_results": {"doubts": ["The highest top in cell 1 is the highest point of a pull or a band, as no saddle converged, so it's rough.", "In cell 2 the guest leaves the film damaged, so a lower way probably exists, which may be a collective one.", "The highest top in cell 3 is the highest point of a pull or a band, as no saddle converged, so it's rough.", "In cell 3 the guest leaves the film damaged, so a lower way probably exists, which may be a collective one.", "At the highest top in cell 4, the state in r²SCAN, r²SCAN+rVV10, PBEsol, HSE06 and DD-PBE0 has a moment of about 3 μB, but the structure was found with 1.", "In cell 4 the single points put the barrier far from the search's own, so an electronic state probably differs."]}, "run_times": ["further relaxations at one charge, in r²SCAN at the searches' cutoff, in our DFT code, 4 runs (145 atoms): 154 to 192 s each on one H100.", "a stretch of the search for hops, in r²SCAN at the searches' cutoff, in our DFT code, 10 runs (145 atoms): 720 to 4,233 s each on one H100.", "searches for saddles and their ends with a learned potential, and not DFT, 8 runs (145 atoms): 481 to 903 s each on one shared H100.", "saddles from proposed paths, in r²SCAN at the searches' cutoff, in our DFT code, 3 runs (145 atoms): 193 to 417 s each on one H100.", "single points in r²SCAN, with the search for lower states, in our DFT code, 15 runs (144 to 145 atoms): 89 to 843 s each on 8 vCPUs (AMD EPYC 9755).", "single points in r²SCAN, then r²SCAN+rVV10, then PBEsol, with the search for lower states, in our DFT code, 9 runs (145 atoms): 174 to 642 s each on 8 vCPUs (AMD EPYC 9755).", "single points in HSE06, then DD-PBE0, with the search for lower states, in our DFT code, 9 runs (145 atoms): 28 to 62 s each on one H100.", "relaxations of the film with the guest taken out, in r²SCAN at the searches' cutoff, in our DFT code, 4 runs (144 atoms): 455 to 959 s each on 4 vCPUs (AMD EPYC 9755)."]}